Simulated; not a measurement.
{"formula": "BaY(BO3)2", "space_group": "R-3", "property": "magnetic ground state among collinear orders", "method": {"name": "r²SCAN", "program": "dft", "known_error": "On oxides and halides that come out as metals without a U in our tests, it told rightly whether a magnet has a net moment or is an antiferromagnet in 25 of 44, and gave moments to 32 of 38 that have no magnetic order. Its competing phases and elements may have used one too. Put on one zero, their energies agreed within 0.13 meV per atom in nine of ten, but about one magnetic run in fifty ended in another state."}, "notes": ["The moments are spins alone, and a site's is that within a sphere whose radius is about 0.4 of its atom's shortest bond.", "r²SCAN can give a metal moments that are too large, or that the real one lacks, and can choose the wrong order."], "caution": "Some of these results are doubtful; see the notes after them.", "values": {"magnetic_order": "ferromagnetic", "kind_of_order_is_decided_in_this_method": false, "net_moment_μB_per_formula_unit": 1.0, "magnetisation_T": 0.081, "site_moments_μB": {"O": 0.11}, "spin_polarisation_at_fermi_level_percent": -100, "whole_band_gap_of_the_insulating_spin_eV": 5.93, "list_of_orders": [{"order": "parallel spins", "energy_meV_per_magnetic_atom": 0}, {"order": "no moments", "energy_meV_per_magnetic_atom": 25}]}, "structure": {"cell": {"a": 5.284, "c": 17.82}, "sites": [["Ba", "3a", 0, 0, 0], ["Y", "3b", 0, 0, 0.5], ["B", "6c", 0, 0, 0.2426], ["O", "18f", 0.0472, 0.4506, 0.9102]], "relaxed_in": "r²SCAN", "starting_structure": "a calculated one from the Alexandria database"}, "ground_state": {"method": "r²SCAN", "program": "dft", "energy_above_hull_meV_per_atom": 107}, "notes_on_the_results": {"notes": ["By their coarse meshes of k-points, the list's energies can be several meV off.", "The polarisation is averaged over about 0.1 eV, and is negative since it favours the minority spin.", "The magnetic order is undecided, since a rougher run with opposed spins, which are slight within the atomic spheres, ended near or below parallel spins and wasn't followed up. The values are for the lowest of the other states.", "No state is clearly lower than this one, of those found from seven collinear starts. The list's distances and energies, per O, are from rougher runs with fewer k-points, on the structure relaxed from parallel spins. With the full k-points, and relaxed only where that promised a gain, the best other state lies 24 meV per O higher. One rougher run, whose opposed spins are slight within the atomic spheres, ended 1.3 meV per O above parallel spins, and isn't counted among the other states. So parallel spins may lead by less or not at all.", "It is a half-metal, with its gap in the majority spin. The crystal's carriers and moments are those of holes in its anions' p bands. A functional without exact exchange spreads such holes too far, and so can a hybrid on the same symmetric structure. A real crystal would probably trap them, on single anions or in bonds between two, and not be a magnetic metal."]}}